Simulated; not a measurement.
{"formula": "CsCuF5", "space_group": "Immm", "property": "band gap", "method": {"name": "HSE06, without phonons or spin–orbit coupling", "program": "dft", "known_error": "In our tests on 44 magnetic insulators of 3d metals, HSE06 missed the measured gap, mostly an edge of absorption, by 0.7 eV on average, and was usually too wide."}, "notes": ["Whether the gap is direct is judged in the zone of the magnetic cell, which is twice as large as the crystal's primitive cell and folds its bands.", "Excitations within a partly filled d shell can absorb light far below this gap.", "The remaining notes are on the crystal's structure and ground state.", "r²SCAN can choose the wrong magnetic order, or give one to a crystal that really has none."], "caution": "The crystal's structure or ground state is in some doubt; see the notes after the results.", "structure": {"cell": {"a": 3.919, "b": 6.86, "c": 8.436}, "sites": [["Cs", "2a", 0, 0, 0], ["Cu", "2c", 0.5, 0.5, 0], ["F", "2d", 0.5, 0, 0.5], ["F", "8l", 0, 0.1824, 0.3535]], "relaxed_in": "r²SCAN", "starting_structure": "a calculated one from the Alexandria database"}, "values": {"band_gap_eV": 2.5, "gap_type": "indirect", "least_direct_gap_eV": 2.6, "sizes_of_the_largest_moments_within_atomic_spheres_μB": {"Cu": 0.57}}, "ground_state": {"method": "r²SCAN", "program": "dft", "energy_above_hull_meV_per_atom": 7, "band_gap_eV": 0.69, "magnetic_order": "antiferromagnetic"}, "notes_on_the_results": {"notes": ["The remaining notes are on the crystal's structure and ground state.", "The crystal lies 7 meV per atom above another structure of this formula, one from our own calculations in space group P-1."]}, "run_times": {"this_property": ["HSE06 single point with band energies (14 atoms, 36 k-points, bands at 12 k-points, spin-polarised): 29 s on 16 vCPUs (AMD EPYC)."]}}